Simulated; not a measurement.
{"film": "amorphous In–Zn oxide (In:Zn = 1:2)", "defect": "none", "method": "Plane-wave PAW DFT in VASP 6.6.1, with the potentials In_d, Ga_d_GW, Zn, O and H, at 450 eV, in a periodic amorphous cell of about 72 metal atoms, made self-consistent at the one k-point (¼, ¼, ¼). Each run begins with a rough one in PBEsol, which in a charged cell gives a BRMIX warning, as it starts from neutral atoms. Every run is a single point at a structure that r²SCAN relaxed in our DFT code, in a cell that a learned potential had quenched. The O K edge is the absorption of X-rays by one O's 1s electron, in the dipole approximation, as the mean of three polarisations. The cell is made self-consistent, without spin, with a whole 1s electron or half of one taken from that O and from the cell, in the meta-GGA r²SCAN or LAK. With that density held, the empty levels are found at four special k-points. A line's energy is its level, plus the cost in total energy of the whole hole in the same functional, plus one constant for each method, which puts crystalline ZnO's highest peak at 537.6 eV, the median of seven published spectra, which span 1.1 eV. Lines are Gaussians, 1 eV wide at half height, and there are no vibrations or excitations of a second electron. Everything is for 528 to 548 eV. The edge is where the cross-section first reaches 0.25 Mb, the mean energy is weighted by it, and a peak is a maximum that stands out by 3% of the highest. An initial-state shift is the depth of r²SCAN's 1s level with no hole, less the mean in the perfect cell. The O were drawn at random. In, Ga and Zn count as bonded to O within 2.65, 2.35 and 2.5 Å, and to H within 2.45, 2.2 and 2.25, and H to O within 1.3.", "film's_making": "The film is modelled by 7 cubic, periodic and stoichiometric cells of 156 atoms, with no surface and no hydrogen of their own. A learned potential cooled each from a melt, at 10 K/ps from 1,900 to 700 K, at no pressure. 1 more of this film's cells was dropped for beginning to crystallise. r²SCAN relaxed the cells to zero pressure, though a cube keeps a shear stress of about 1 GPa, and aged them: it put a vacancy (neutral, and +2) or a proton at each O, or a hydride beside each metal atom, relaxed, undid that and relaxed again, and kept any form that was over 0.04 eV lower with no O–O or metal–metal bond. A wider search can still find lower ones. A sputtered or ALD film isn't made so, and its structure may differ.", "known_errors": "At three sites in r²SCAN with a whole hole, a 3×3×3 mesh in place of the four k-points changed the cross-section by 1% on average, and moved the edge and peaks by at most 0.1 eV, though a faint peak can come or go. No larger cell was tried, and no second code has repeated a spectrum.", "lab_check": "Six measured peaks of crystalline β-Ga₂O₃, In₂O₃ and Mg(OH)₂ were compared with our nearest ones. On the scale that we had fixed beforehand, from the highest peaks of ZnO and MgO, r²SCAN's with a whole hole were 1.0 eV off on average, or 30% of the peaks' spacing, which misses our bar of 15%. That matched different peaks of MgO, so after seeing the spectra we set the scale here on ZnO alone. On it the miss is 0.5 eV (15%) with a whole hole in either functional, which is no fresh test. Half a hole does as well on the oxides, but gives no separate first peak in the hydroxide. The heights weren't checked, and we found no measured spectrum of a film like these or of a defect.", "summary_of": "O K edges", "density_g/cm³": 6.17, "cells": 7, "the edge of an O drawn at random, in eV": {"values": 56, "mean": {"r²SCAN, whole hole": 531.75, "r²SCAN, half a hole": 531.56, "LAK, whole hole": 531.7}, "standard_deviation": {"r²SCAN, whole hole": 0.3, "r²SCAN, half a hole": 0.35, "LAK, whole hole": 0.3}, "least": {"r²SCAN, whole hole": 531.05, "r²SCAN, half a hole": 530.75, "LAK, whole hole": 530.97}, "most": {"r²SCAN, whole hole": 532.58, "r²SCAN, half a hole": 532.62, "LAK, whole hole": 532.45}, "mean_by_the_atom's_neighbours,_or_for_a_hydroxyl's_H_by_its_O's": {"In2Zn (4 values)": {"r²SCAN, whole hole": 531.35, "r²SCAN, half a hole": 531.14, "LAK, whole hole": 531.31}, "In2Zn2 (17 values)": {"r²SCAN, whole hole": 531.67, "r²SCAN, half a hole": 531.46, "LAK, whole hole": 531.63}, "In3Zn (6 values)": {"r²SCAN, whole hole": 531.66, "r²SCAN, half a hole": 531.46, "LAK, whole hole": 531.63}, "InZn3 (19 values)": {"r²SCAN, whole hole": 531.91, "r²SCAN, half a hole": 531.73, "LAK, whole hole": 531.85}, "Zn4 (3 values)": {"r²SCAN, whole hole": 532.23, "r²SCAN, half a hole": 532.15, "LAK, whole hole": 532.14}}}, "the mean energy of an O drawn at random, in eV": {"values": 56, "mean": {"r²SCAN, whole hole": 538.4, "r²SCAN, half a hole": 538.56, "LAK, whole hole": 538.37}, "standard_deviation": {"r²SCAN, whole hole": 0.23, "r²SCAN, half a hole": 0.26, "LAK, whole hole": 0.23}, "least": {"r²SCAN, whole hole": 537.83, "r²SCAN, half a hole": 537.9, "LAK, whole hole": 537.8}, "most": {"r²SCAN, whole hole": 538.89, "r²SCAN, half a hole": 539.13, "LAK, whole hole": 538.81}, "mean_by_the_atom's_neighbours,_or_for_a_hydroxyl's_H_by_its_O's": {"In2Zn (4 values)": {"r²SCAN, whole hole": 538.19, "r²SCAN, half a hole": 538.26, "LAK, whole hole": 538.16}, "In2Zn2 (17 values)": {"r²SCAN, whole hole": 538.46, "r²SCAN, half a hole": 538.62, "LAK, whole hole": 538.43}, "In3Zn (6 values)": {"r²SCAN, whole hole": 538.4, "r²SCAN, half a hole": 538.52, "LAK, whole hole": 538.39}, "InZn3 (19 values)": {"r²SCAN, whole hole": 538.38, "r²SCAN, half a hole": 538.57, "LAK, whole hole": 538.33}, "Zn4 (3 values)": {"r²SCAN, whole hole": 538.61, "r²SCAN, half a hole": 538.8, "LAK, whole hole": 538.55}}}, "film's_spectrum,_as_the_mean_of_56_O": {"cross-section_in_Mb_at_every_0.5_eV_from_528_eV": {"r²SCAN, whole hole": "0.00 0.00 0.00 0.00 0.01 0.03 0.08 0.19 0.37 0.58 0.79 0.90 0.92 0.89 0.83 0.77 0.72 0.72 0.74 0.75 0.73 0.69 0.64 0.59 0.54 0.51 0.47 0.44 0.42 0.39 0.38 0.37 0.36 0.35 0.34 0.33 0.33 0.34 0.35 0.35 0.35", "r²SCAN, half a hole": "0.00 0.00 0.00 0.01 0.03 0.07 0.14 0.25 0.40 0.58 0.76 0.88 0.94 0.94 0.91 0.87 0.84 0.86 0.90 0.92 0.90 0.86 0.81 0.76 0.70 0.65 0.60 0.56 0.52 0.49 0.47 0.45 0.43 0.41 0.40 0.39 0.39 0.39 0.40 0.40 0.39", "LAK, whole hole": "0.00 0.00 0.00 0.00 0.01 0.03 0.09 0.21 0.38 0.59 0.79 0.89 0.91 0.87 0.81 0.74 0.70 0.69 0.71 0.71 0.69 0.66 0.61 0.56 0.52 0.49 0.46 0.43 0.40 0.38 0.37 0.36 0.35 0.34 0.33 0.33 0.33 0.33 0.34 0.35 0.35"}, "peaks_in_eV_(and_Mb)": {"r²SCAN, whole hole": "533.9 (0.92), 537.4 (0.75)", "r²SCAN, half a hole": "534.3 (0.95), 537.5 (0.92)", "LAK, whole hole": "533.9 (0.91)"}, "edge_eV": {"r²SCAN, whole hole": 531.68, "r²SCAN, half a hole": 531.49, "LAK, whole hole": 531.64}, "mean_energy_eV": {"r²SCAN, whole hole": 538.4, "r²SCAN, half a hole": 538.56, "LAK, whole hole": 538.37}}}